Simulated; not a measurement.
{"formula": "CaCO3", "space_group": "Pnma", "property": "point defect", "of": {"defect": "Ca vacancy"}, "method": {"name": "HSE06 supercell at one k-point, with the atoms held where r²SCAN left them after a search in PBEsol, and corrected for its size", "program": "VASP 6.6.1, with our DFT code for the band gap and the permittivities, and pydefect 0.10.1 for the correction", "known_error": "This sort of defect wasn't checked systematically, but donors' levels deeper than 0.1 eV were 0.3 eV from measured ones on average, and anion vacancies' 0.5 eV; it binds localised holes less deeply than our study in r²SCAN, by up to 2 eV in the widest gaps."}, "notes": ["Charges from +2 to −2 were calculated, in a supercell of 80 atoms whose images lie 9.9 Å apart. There, at one mean-value k-point, away from Γ, VASP relaxed 41 defect structures with PBEsol, and then, with r²SCAN, the best at each charge that the defect held. A relaxation stops, often at its first step in the second functional, once it is predicted to gain under 4 meV more in the first or 8 meV in the second, and that gain is counted. One that runs out of steps may have up to 50 meV left. The size correction (after Kumagai and Oba) uses a static permittivity of 6.9 to 12.1 by axis.", "The remaining notes are on the crystal's structure and ground state.", "The gap in r²SCAN is typically 20 to 30% too narrow, by our tests."], "caution": "Some of these results are doubtful; see the notes after them.", "values": {"host_band_gap_eV": 6.22, "stable_charges": [0, -1, -2], "further_charges_may_be_stable": true, "transition_levels": [{"charges": "0/-1", "above_valence_band_eV": null, "below_conduction_band_eV": null}, {"charges": "-1/-2", "above_valence_band_eV": 1.14, "below_conduction_band_eV": 5.08}]}, "structure": {"cell": {"a": 5.694, "b": 4.956, "c": 7.945}, "sites": [["Ca", "4c", 0.2404, 0.25, 0.0848], ["C", "4c", 0.0866, 0.25, 0.7377], ["O", "4c", 0.0972, 0.25, 0.5769], ["O", "8d", 0.0884, 0.0258, 0.8195]], "relaxed_in": "r²SCAN", "starting_structure": "a measured one from the Crystallography Open Database"}, "ground_state": {"method": "r²SCAN", "program": "our DFT code", "energy_above_hull_meV_per_atom": 0, "magnetic_order": "none"}, "notes_on_the_results": {"notes": ["VASP then ran HSE06 on two of the defect's structures and on the perfect cell, with the atoms held. Those are the states that were stable in r²SCAN or might become so, and the hybrid hasn't tested any other charge. The valence-band top is the perfect cell's highest level, moved by r²SCAN's step from its k-point to the true top, and the gap of 6.2 eV is HSE06's by our DFT code.", "As the Fermi level rises through the gap, the defect's charge goes from 0 to −1, then −2. (0/−1) isn't settled: at a charge of 0, a further hole may well be held like the one before it, but this method can't show by how much. (−1/−2) lies 1.14 eV above the valence-band top and 5.08 eV below the conduction-band bottom. It isn't known whether the defect can turn positive.", "Counting from the valence-band top, the study from r²SCAN's energies, in the same gap, has (0/−1) not settled; (−1/−2) at 2.21 eV. That study's energy at a charge of −1 isn't plain r²SCAN's, whose self-interaction tends to spread a carrier. The trapped hole's energy is taken from its orbital, as calculated in the same structure without that carrier.", "At a charge of −2, its 9 nearest O (at first 2.40 to 2.65 Å away) move about 0.15 Å outwards, and its 3 nearest C (at first 2.89 to 2.93 Å away) move about 0.1 Å outwards. At a charge of −1, with one unpaired electron and 58% of the atoms' spin on one O, its 9 nearest O (at first 2.40 to 2.65 Å away) move by up to 0.2 Å outwards and 0.2 Å inwards, and its 3 nearest C (at first 2.89 to 2.93 Å away) move by up to 0.1 Å outwards and 0.1 Å inwards.", "With self-interaction taken out, the study in r²SCAN traps a hole 2.21 eV from the valence-band top, at a charge of −1. Methods can differ by half an eV or more on such a carrier, even on one structure.", "At a charge of 0 at least one starting structure didn't settle, or rearranged the whole cell, and is left out. At a charge of 0 or above, the vacancy's holes can bond the anions around it in many ways. So further starting structures brought those anions together, or moved one towards the empty site. The most promising new structures, if any, were also relaxed in r²SCAN, and count where it finds them clearly lower. A still lower one isn't ruled out.", "HSE06 often makes so wide a gap too narrow, by a few tenths of an eV or, in the widest, by over 2 eV, so levels may lie further from one edge or both than is given, and one just inside the true gap may be missed."]}, "run_times": {"this_property": ["Our DFT code, r²SCAN single point (20 atoms, 54 k-points): 15 s on 4 vCPUs (Intel Xeon).", "Our DFT code, HSE06 single point with band energies (20 atoms, 24 k-points, bands at 1 k-point): 47 s on 16 vCPUs (Intel Xeon).", "Our DFT code, r²SCAN single point with band energies (20 atoms, 90 k-points, bands at 4 k-points): 27 s on 4 vCPUs (Intel Xeon).", "Our DFT code, r²SCAN DFPT Γ-point phonons, permittivity and Born charges with their ground state (20 atoms, 54 k-points, further k-points of its own for the field's response): 48 s on 16 vCPUs (Intel Xeon).", "pydefect, finite-size charge corrections, 40 runs: 2 to 4 s each on 4 vCPUs, summing to 1.7 min.", "Its runs, timed or not, include those on the perfect crystal, and the semilocal search for the defect's structures."]}}